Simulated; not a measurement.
{"formula": "Rb2LuScS4", "space_group": "P-3m1", "property": "orbital make-up of the electronic states", "method": {"name": "r²SCAN+rVV10, with Löwdin's projections of the states", "program": "our DFT code", "known_error": "In our tests on 61 crystals, our DFT code and VASP agreed within 0.05 eV on a centre and 1 point on a share nine times in ten, but another choice of orbitals often changes a share by 10 to 60% of itself, and typically moves a centre by 0.1 eV, or by 0.3 for an early metal's d and 0.7 for a metal's p."}, "notes": ["Our DFT code projects the states on free atoms' orbitals, made orthogonal by Löwdin's method, and our own script averages over energy, so counts and shares are approximate.", "A shell's centre is the mean energy of the middle 80% of its filled states, over all its element's atoms, and its marks are the means around their 10% and 90% points. Its count includes its share of the bonds, so a formally empty shell has one too.", "Energies are from the valence-band top, and states are counted down to −12 eV, or −17 for Rb 4p, Lu 5d, Sc 3d and S 3p. A shell may have gaps between its marks, so its centre is a mean and needn't be a level. Weight in a distant band can pull a mark far out, and the centre too.", "The shares of the highest filled and the lowest empty state are means over any states that are degenerate with them. Those within 0.3 eV can differ, since a flatter band nearby can outweigh that state.", "The rest of the states lies in shells that aren't named, such as most elements' outer s, or in no orbital, as between the atoms. Most metals' empty p shells aren't projected on, so their neighbours' counts and shares take in part of that weight.", "The d shells of Lu and Sc are wide enough to take in part of the neighbours' states, so their weight in the filled states can be too high.", "r²SCAN puts Lu's filled 4f levels too high, so their centre is too shallow, and their share of the highest filled states can be too high.", "These states are calculated without spin–orbit coupling, which would split Lu 4f and Rb 4p.", "The remaining notes are on the crystal's structure and ground state.", "The gap in r²SCAN+rVV10 is typically 20 to 30% too narrow, by our tests."], "structure": {"cell": {"a": 3.89, "c": 15.142}, "sites": [["Rb", "2d", "1/3", "2/3", 0.2531], ["Lu", "1a", 0, 0, 0], ["Sc", "1b", 0, 0, 0.5], ["S", "2d", "1/3", "2/3", 0.5906], ["S", "2d", "1/3", "2/3", 0.9029]], "relaxed_in": "r²SCAN+rVV10", "starting_structure": "a calculated one from the Open Quantum Materials Database"}, "values": {"filled_shells": {"Rb 4p": {"electrons_per_atom": 6.0, "centre_eV": -10.5, "lower_mark_eV": -11.3, "upper_mark_eV": -10.2}, "Lu 5d": {"electrons_per_atom": 1.9, "centre_eV": null, "lower_mark_eV": null, "upper_mark_eV": -1.3}, "Lu 4f": {"electrons_per_atom": 14.0, "centre_eV": -3.51, "lower_mark_eV": -3.6, "upper_mark_eV": -3.5}, "Sc 3d": {"electrons_per_atom": 1.5, "centre_eV": null, "lower_mark_eV": null, "upper_mark_eV": -1.1}, "S 3p": {"electrons_per_atom": 5.0, "centre_eV": -1.74, "lower_mark_eV": -3.0, "upper_mark_eV": -0.6}}, "shares_within_0.3_eV_of_the_valence_band_top_percent": {"S 3p": 94, "Lu 4f": 1, "Lu 5d": 1, "Sc 3d": 1, "the rest": 2}, "shares_within_0.3_eV_of_the_conduction_band_bottom_percent": {"Sc 3d": 75, "S 3p": 6, "Lu 5d": 3, "the rest": 15}, "shares_of_the_highest_filled_state_percent": {"S 3p": 96, "Lu 4f": 3, "the rest": 1}, "shares_of_the_lowest_empty_state_percent": {"Sc 3d": 67, "Lu 5d": 9, "S 3p": 5, "the rest": 18}}, "ground_state": {"method": "r²SCAN+rVV10", "program": "our DFT code", "energy_above_hull_meV_per_atom": 4, "magnetic_order": "none"}, "notes_on_the_results": {"notes": ["Part of Lu 5d lies far down, among the s bands, which pull its lower mark down to −11.7 eV, and can pull its centre too, which comes out at −3.52 eV, so neither is given as a value.", "Part of Sc 3d lies far down, among the s bands, which pull its lower mark down to −8.6 eV, and can pull its centre too, which comes out at −2.28 eV, so neither is given as a value.", "The highest energy at which Rb 4p holds most of the states is −9.86 eV, and the next band begins 6.15 eV above that."]}, "run_times": {"this_property": ["Our DFT code, r²SCAN+rVV10 single point with density of states (8 atoms, 192 k-points, 1,156-point k-mesh for the density of states): 15 s on 16 vCPUs (Intel Xeon)."]}}